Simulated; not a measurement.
{"film": "amorphous Ga–Zn oxide (Ga:Zn = 1:5)", "defect": "one H in an oxygen vacancy", "method": "Plane-wave PAW DFT in VASP 6.6.1, with the potentials In_d, Ga_d_GW, Zn, O and H, at 450 eV, in a periodic amorphous cell of about 72 metal atoms, made self-consistent at the one k-point (¼, ¼, ¼). Each run begins with a rough one in PBEsol, which in a charged cell gives a BRMIX warning, as it starts from neutral atoms. Every run is a single point at a structure that r²SCAN relaxed in our DFT code, in a cell that a learned potential had quenched. A defect's structure is a minimum from a search about one site. It needn't be the lowest there, nor its charge the stable one. The cell has one defect for about 100 O, and a uniform background cancels any charge. Its O are matched to the perfect film's by the least movement, which also names any vacant site, and a distance from the defect is from the nearest of that site and its H. r²SCAN and LAK are meta-GGAs, and HSE06 is a screened hybrid. A hyperfine coupling, as ESR or ENDOR sees it, is between the cell's one unpaired electron and a nucleus, with the atoms at rest, scalar relativity and no spin–orbit coupling. It has an isotropic (Fermi contact) part and a dipolar one, and its principal values include both. The core's polarisation is included for O, and left out for the metals. The nuclear g-factors are 5.586 for ¹H, −0.758 for ¹⁷O, 1.231 for ¹¹⁵In, 1.344 for ⁶⁹Ga and 0.350 for ⁶⁷Zn, from PySCF's table. An atom's spin is that within its own sphere, so the atoms' spins add up to less than one, and H's small sphere holds only about 37% of a neutral H atom's. The spread is the share of the atoms over which the spin lies, by the participation ratio of their spins' sizes. The pattern's standard deviation is that in field of all the ESR lines together, resolved splittings included, from the couplings of all the cell's In, Ga and H, taken as those isotopes, over all directions, at a g of 2 and in a much greater field. It isn't one line's width, and where one nucleus gives most of it, ESR may see separate lines. In, Ga and Zn count as bonded to O within 2.65, 2.35 and 2.5 Å, and to H within 2.45, 2.2 and 2.25, and H to O within 1.3.", "film's_making": "The film is modelled by 7 cubic, periodic and stoichiometric cells of 150 atoms, with no surface and no hydrogen of their own. A learned potential cooled each from a melt, at 30 K/ps from 1,900 to 700 K, at no pressure. Most compositions were cooled more slowly, but those like this one then tend to crystallise. 1 more of this film's cells was dropped for beginning to crystallise. r²SCAN relaxed the cells to zero pressure, though a cube keeps a shear stress of about 1 GPa, and aged them: it put a vacancy (neutral, and +2) or a proton at each O, or a hydride beside each metal atom, relaxed, undid that and relaxed again, and kept any form that was over 0.04 eV lower with no O–O or metal–metal bond. A wider search can still find lower ones. A sputtered or ALD film isn't made so, and its structure may differ.", "known_errors": "Such a form is almost never the stable one, and many sites have none. Of about 2,100, 99% lay over the mean of the two neighbouring charges in HSE06, and a neutral H atom by 1.7 to 3.2 eV. In eight small radicals in r²SCAN, each element's largest principal values were on average within 3% of those of PySCF with all electrons. In another, whose spin lies in a p orbital of O, r²SCAN's isotropic part there was 50% too large, and HSE06's 4%. At a Zn with spin in its d shell, the core's term that is left out can exceed the isotropic coupling. In six defects' cells in r²SCAN, four k-points moved the largest isotropic coupling by at most 3%, though in three the gap closed, so a larger cell, which wasn't tried, might not hold the electron so. LAK's and HSE06's values are at r²SCAN's structure, and would differ at their own. No second code has repeated a film.", "lab_check": "Against the largest principal values at ten nuclei, of interstitial Zn in ZnSe, H in CaF₂, muonium in MgO and the radicals ZnH, GaO and InO, HSE06's median miss was 5%, with eight within 30%, which passes our bars of 15% and three quarters. r²SCAN's was 5%, and LAK's 6%. But the only Ga and In among them, in GaO and InO, were 46 and 68% too small in HSE06, 30 and 44% in r²SCAN, and 10 and 12% in LAK. We found no measured coupling of a vacancy, or in a film.", "series": "Hyperfine couplings: single H atoms in oxygen vacancies in amorphous Ga–Zn oxide (Ga:Zn = 1:5)", "cell": {"name": "cell 6, site 100", "atoms_with_no_defect": "Ga12 Zn60 O78", "side_Å": 12.24, "film's_density_g/cm³": 5.27}, "charge": "0", "hydrogen_is": "H on metal", "metals_about_the_vacant_site_in_the_perfect_film": "GaZn3", "about_this_form": ["This form is a minimum in r²SCAN, but not in HSE06. Relaxing it in HSE06 in our DFT code led to another structure, with a move of 0.8 Å and a formation energy about 0.1 eV lower. All values here, HSE06's included, are at r²SCAN's structure."], "electrons": "one more than O²⁻, OH⁻, H⁻ and H₂ need", "energy_over_the_mean_of_the_two_neighbouring_charges'_forms_in_HSE06_in_dft,_which_is_positive_if_this_form_is_never_the_stable_one_eV": 1.23, "spin's_spread": {"r²SCAN": 0.054, "LAK": 0.053, "HSE06": 0.046}, "atom_with_the_most_spin_in_its_sphere": {"r²SCAN": "Ga 3", "LAK": "Ga 3", "HSE06": "Ga 3"}, "nuclei,_which_are_any_H_and_the_atoms_with_the_most_spin_or_contact_density": [{"nucleus": "¹H of atom 149", "neighbours_(and_how_many_O_each_metal_has)": "Zn at 1.68 Å (3 O), Zn at 1.70 Å (3 O); nearest O at 2.52 and 2.62 Å", "spin_in_s,_p_and_d": {"r²SCAN": "0.001 0.000 0.000", "LAK": "0.001 0.000 0.000", "HSE06": "0.001 0.000 0.000"}, "isotropic_coupling_MHz": {"r²SCAN": 5.4, "LAK": 3.6, "HSE06": 3.9}, "principal_values_MHz": {"r²SCAN": [4.3, 4.6, 7.3], "LAK": [2.5, 2.8, 5.5], "HSE06": [2.7, 3.0, 5.9]}}, {"nucleus": "⁶⁹Ga of atom 3", "neighbours": "O at 1.83, 1.85 and 1.86 Å; nearest metal Zn at 2.70 Å", "from_the_defect_Å": 1.56, "in_the_perfect_film": "O at 1.81, 1.82, 1.84 and 1.85 Å; nearest metal Zn at 2.85 Å", "moved_from_there_Å": 0.32, "spin_in_s,_p_and_d": {"r²SCAN": "0.065 0.104 0.011", "LAK": "0.068 0.105 0.010", "HSE06": "0.070 0.110 0.013"}, "isotropic_coupling_MHz": {"r²SCAN": 1217, "LAK": 1282, "HSE06": 1296}, "principal_values_MHz": {"r²SCAN": [1145, 1149, 1358], "LAK": [1204, 1209, 1433], "HSE06": [1218, 1223, 1446]}}, {"nucleus": "⁶⁷Zn of atom 22", "neighbours": "O at 1.88, 1.99 and 2.01 Å; nearest metal Ga at 2.70 Å", "from_the_defect_Å": 1.94, "in_the_perfect_film": "O at 1.93, 1.94, 1.98 and 2.07 Å; nearest metal Zn at 2.81 Å", "moved_from_there_Å": 0.17, "spin_in_s,_p_and_d": {"r²SCAN": "0.030 0.046 0.017", "LAK": "0.030 0.048 0.016", "HSE06": "0.033 0.049 0.014"}, "isotropic_coupling_MHz": {"r²SCAN": 130, "LAK": 126, "HSE06": 139}, "principal_values_MHz": {"r²SCAN": [118, 122, 150], "LAK": [113, 117, 147], "HSE06": [127, 130, 159]}}, {"nucleus": "¹⁷O of atom 148", "neighbours_(and_how_many_O_each_metal_has)": "Ga at 1.85 Å (3 O), Zn at 1.97 Å (4 O), Zn at 2.02 Å (4 O), Zn at 2.26 Å (5 O)", "from_the_defect_Å": 2.92, "in_the_perfect_film": "Ga at 1.85 Å (4 O), Zn at 1.95 Å (4 O), Zn at 1.98 Å (4 O), Zn at 2.29 Å (5 O)", "moved_from_there_Å": 0.13, "spin_in_s,_p_and_d": {"r²SCAN": "0.003 0.075 0.000", "LAK": "0.004 0.076 0.000", "HSE06": "0.004 0.073 0.000"}, "isotropic_coupling_MHz": {"r²SCAN": -27.5, "HSE06": -26.3}, "principal_values_MHz": {"r²SCAN": [-12.4, -12.6, -57.6], "LAK": [-16.2, -16.7, -59.3], "HSE06": [-11.3, -11.3, -56.3]}}, {"nucleus": "¹⁷O of atom 85", "neighbours_(and_how_many_O_each_metal_has)": "Ga at 1.83 Å (3 O), Zn at 1.99 Å (4 O), Zn at 2.20 Å (5 O), Zn at 2.21 Å (5 O)", "from_the_defect_Å": 2.95, "in_the_perfect_film": "Ga at 1.84 Å (4 O), Zn at 1.98 Å (4 O), Zn at 2.16 Å (5 O), Zn at 2.22 Å (5 O)", "moved_from_there_Å": 0.07, "spin_in_s,_p_and_d": {"r²SCAN": "0.005 0.067 0.000", "LAK": "0.005 0.068 0.000", "HSE06": "0.005 0.065 0.000"}, "isotropic_coupling_MHz": {"r²SCAN": -39.2, "LAK": -41.9, "HSE06": -39.1}, "principal_values_MHz": {"r²SCAN": [-25.7, -25.8, -66.1], "LAK": [-29.0, -29.3, -67.5], "HSE06": [-25.5, -26.0, -65.7]}}, {"nucleus": "⁶⁷Zn of atom 50", "neighbours": "O at 1.92, 1.96, 1.99 and 2.10 Å; nearest metal Zn at 2.77 Å", "from_the_defect_Å": 4.54, "in_the_perfect_film": "O at 1.92, 1.96, 1.98 and 2.12 Å; nearest metal Zn at 2.79 Å", "moved_from_there_Å": 0.04, "spin_in_s,_p_and_d": {"r²SCAN": "0.002 0.003 0.003", "LAK": "0.002 0.003 0.003", "HSE06": "0.002 0.003 0.002"}, "isotropic_coupling_MHz": {"r²SCAN": 8.7, "LAK": 8.6, "HSE06": 8.3}, "principal_values_MHz": {"r²SCAN": [7.6, 8.0, 10.7], "LAK": [7.5, 7.8, 10.4], "HSE06": [7.4, 7.6, 9.9]}}, {"nucleus": "⁶⁷Zn of atom 33", "neighbours": "O at 1.98, 1.99, 2.03 and 2.04 Å; nearest metal Zn at 2.84 Å", "from_the_defect_Å": 3.05, "in_the_perfect_film": "O at 1.90, 1.95, 2.02 and 2.02 Å; nearest metal Zn at 2.85 Å", "moved_from_there_Å": 0.28, "spin_in_s,_p_and_d": {"r²SCAN": "0.002 0.002 0.002", "LAK": "0.002 0.002 0.002", "HSE06": "0.002 0.002 0.001"}, "isotropic_coupling_MHz": {"r²SCAN": 8.0, "LAK": 7.2, "HSE06": 7.4}, "principal_values_MHz": {"r²SCAN": [7.2, 7.5, 9.1], "LAK": [6.5, 6.7, 8.4], "HSE06": [6.8, 6.9, 8.4]}}], "ESR_pattern's_standard_deviation_mT": {"whole": {"r²SCAN": 48.8, "LAK": 51.4, "HSE06": 51.9}, "without_the_nucleus_that_adds_most": {"r²SCAN": 0.2, "LAK": 0.2, "HSE06": 0.2}}, "run_times": ["r²SCAN single point with spin, and hyperfine couplings, in VASP (150 atoms): 1,006 s on 16 vCPUs (AMD EPYC).", "LAK single point with spin, and hyperfine couplings, in VASP (150 atoms): 867 s on 16 vCPUs (Intel Xeon).", "HSE06 single point with spin, and hyperfine couplings, in VASP (150 atoms): 2,494 s on 32 vCPUs (AMD EPYC)."]}